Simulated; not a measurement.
{"title": "Co-reactant's ligand exchange, on hydroxylated α-Al₂O₃(0001), with 15.3 bridging OH per nm²: first MoF₆ binds at O–H and loses F as HF; and in this step H₂O replaces the grafted group's F with OH, releasing HF", "sort": "co-reactant's ligand exchange", "process": "Steps of this sort occur in a co-reactant's half-cycle of atomic layer deposition. These molecules and this surface are one of many combinations that were calculated for comparison, and need not be a working process.", "equation": "O–MoF₅* + H₂O → O–MoF₄(OH)* + HF", "notation": "A star marks what is bound to the surface. The atoms before a grafted atom count the surface's hydrogens that its ligands have taken, and it may be bonded to more.", "surface": "hydroxylated α-Al₂O₃(0001), with 15.3 bridging OH per nm², carrying the product of O–H* + MoF₆ → O–MoF₅* + HF. Its Mo atom is bonded to one O of the face's own", "molecules": ["MoF₆, molybdenum hexafluoride", "H₂O, water", "HF, hydrogen fluoride"], "series": [{"series": "on several surfaces: first MoF₆ binds at X–H and loses F as HF; and in this step H₂O replaces the grafted group's F with OH, releasing HF", "what_changes": "the surface", "here": "hydroxylated α-Al₂O₃(0001), with 15.3 bridging OH per nm²"}, {"series": "on hydroxylated α-Al₂O₃(0001), with 15.3 bridging OH per nm²: first MF₆ binds at O–H and loses F as HF; and in this step H₂O replaces the grafted group's F with OH, releasing HF", "what_changes": "the central atom M", "here": "Mo"}], "method": {"slab": "The slab was cut from the bulk crystal, with 4 Al–O₃–Al layers, of which the lowest is held. Each outer Al was replaced by three H. Its back is bare and relaxed. The cell has r²SCAN+rVV10's own lattice constants. For this record DFT relaxed all but the 35 held atoms of the slab's 159 (Al₄₉MoH₂₀O₈₄F₅), in a periodic cell of 12.58 by 12.58 Å at 120° (1.37 nm²) that is 22.5 Å high.", "dft": "Plane-wave PAW DFT in our DFT code, with a cutoff of 570 eV (around which the plane waves fade out), the Γ point alone, Gaussian smearing of 0.01 eV and a dipole correction. Each gas is one molecule in a box, at the same cutoff. Structures were converged on r²SCAN+rVV10's own forces, to 0.03 eV/Å unless a doubt says otherwise, by our optimiser, in which a learned potential only chooses the next point. Each energy is then a single point with a search for lower electronic states, magnetic ones included. The values in HSE06-D3(BJ), rev-vdW-DF2, RPBE and ωB97M-V are such single points on r²SCAN+rVV10's structures, and not those methods' own minima or saddles. RPBE has no dispersion term, so can put a state that dispersion binds, as it does a large adsorbed molecule, far too high.", "search": "Paths were searched with the potential PET-MAD (PET-MAD-S 1.6, learned from r²SCAN without spin), with D3(BJ) added. From 10 choices of reacting atoms it relaxed 224 poses with the bonds half made, tried to climb from 32 of them to saddles, and drove the bonds from 20 other starts, and found 37 paths, repeats included. The choices were of these sorts: at the grafted Mo, with the molecule's hydrogen going straight to the F; at the grafted Mo, with the molecule's proton passed on by an OH bonded to two Al. A second learned potential made 167 further searches for saddles and relaxed 200 poses of the adsorbed gas. The path that is given began as the second potential's proposal. 9 of the lowest paths were then tried in DFT. The record gives one that runs downhill from the gas if there is one, and otherwise the lowest, preferring those without side reactions. Each saddle has a negative curvature in DFT, and was followed down on both sides. A lower path, or another reaction altogether, may exist. Any barrier between the gas and the path's start wasn't searched for in DFT.", "zero_point_terms": "They are harmonic, from the vibrations of 14 atoms at and around the reacting bonds, with all the others held. Each is for r²SCAN+rVV10's own states, and needn't suit a method whose value is between others. ", "warnings": "The optimiser's points go through the program's interface for dynamics, which can warn of a trajectory's energy whenever the search jumps to an unrelated structure. A real change of electronic state at a given structure shows against its single point, and is then listed as a doubt."}, "known_errors": ["This sort of step missed our check against measurements. Against 4 measured apparent activation energies, of silanes with silica's OH and of water with Al–CH₃, with zero-point terms added, r²SCAN+rVV10 was off by 0.27 eV on average (31% of their mean size), and too low in 2. On the same structures the error was 0.26 eV (30%) in HSE06-D3(BJ), 0.28 eV (33%) in rev-vdW-DF2, 0.48 eV (56%) in RPBE. Of 5 differences over 0.3 eV between those cases, r²SCAN+rVV10 had the right sign in 3, and was off by 0.45 eV (55%) on average. One reference was measured in supercritical CO₂, and one is our slope through two measured rates. No barrier of a metal precursor, or on a nitride, was checked. As a rough test of energies, one molecule's ligand exchanges in r²SCAN+rVV10 released this share of a whole cycle's measured heat, which includes the film's condensation: 72% for Al₂O₃.", "In 97 random steps of this kind, searched with one potential, a second search with twice the tries found a path more than 0.1 eV lower, or one with no barrier, in 16, where barriers averaged 0.9 eV. Three slower ones hadn't ended, and neither search can find a mechanism that wasn't among its routes.", "On our structures, mostly of non-metals, VASP's single points repeated 133 of r²SCAN+rVV10's barriers to 0.008 eV on average (1% of their mean size), and 159 reaction energies to 0.012 eV (1%). A finer k-mesh moved such values by under 0.01 eV on average (under 1%), and by 0.17 eV at most.", "Energies are electronic ones, extrapolated to no smearing, with no zero-point, thermal or entropy terms and no spin–orbit coupling. They hold for this slab and coverage, and the slab's size wasn't varied for this case."], "doubts": ["Some of these results are doubtful; see the notes after them."], "reacting_bonds": {"site_and_mechanism": "at the grafted Mo, with the molecule's proton passed on by an OH bonded to two Al", "bonds_to_form": ["Mo154–O160", "H161–O116", "H137–F158"], "bonds_to_break": ["O160–H161", "O116–H137"], "bonds_free_to_break_or_stay": ["Mo154–F158"]}, "outcome": "Two saddles were found on the path.", "values": [{"quantity": "barrier", "definition": "The energy of saddle 1 less that of the adsorbed complex. It's the path's largest rise from a minimum to a later saddle. The path itself starts 0.07 eV above the latter, and no barrier between those two was calculated.", "eV": {"r²SCAN+rVV10": 0.63, "HSE06-D3(BJ)": 0.84, "rev-vdW-DF2": 0.75, "RPBE": 1.21, "ωB97M-V": 0.77}, "agreement": "The slab's 4 methods with dispersion span 0.21 eV, or 33% of r²SCAN+rVV10's value.", "zero_point_term_to_add_eV": {"r²SCAN+rVV10": 0.03}}, {"quantity": "saddle's energy from the gas", "definition": "The energy of saddle 1 less that of the reactants apart. It's negative where the saddle lies below the gas's level.", "eV": {"r²SCAN+rVV10": -0.08, "HSE06-D3(BJ)": 0.16, "rev-vdW-DF2": 0.08, "RPBE": 0.92, "ωB97M-V": 0.11}, "agreement": "The slab's 4 methods with dispersion disagree on the sign, and span 0.24 eV. RPBE, without dispersion, has the opposite sign to r²SCAN+rVV10.", "zero_point_term_to_add_eV": {"r²SCAN+rVV10": 0.12}}, {"quantity": "reverse barrier", "definition": "The energy of saddle 1 less that of the path's end. It's the largest such rise on the way back from the path's end.", "eV": {"r²SCAN+rVV10": 0.58, "HSE06-D3(BJ)": 0.76, "rev-vdW-DF2": 0.7, "RPBE": 0.97, "ωB97M-V": 0.61}, "agreement": "The slab's 4 methods with dispersion span 0.18 eV, or 31% of r²SCAN+rVV10's value.", "zero_point_term_to_add_eV": {"r²SCAN+rVV10": 0.08}}, {"quantity": "adsorption energy", "definition": "The energy of the adsorbed complex less that of the reactants apart. It's negative where the gas binds, before it reacts. Only places near the reacting sites were searched.", "eV": {"r²SCAN+rVV10": -0.7, "HSE06-D3(BJ)": -0.67, "rev-vdW-DF2": -0.66, "RPBE": -0.3, "ωB97M-V": -0.66}, "agreement": "The slab's 4 methods with dispersion agree on the sign, and span 0.04 eV, or 6% of r²SCAN+rVV10's value. RPBE, without dispersion, has the same sign as r²SCAN+rVV10.", "zero_point_term_to_add_eV": {"r²SCAN+rVV10": 0.09}}, {"quantity": "reaction energy, with further reactions", "definition": "The energy of the products apart less that of the reactants apart. It's negative where the step releases energy. The surface after was relaxed from this path's end, and may not be in its lowest form. It isn't that of the equation as written, since other bonds have changed too (in the surface after the step, O116–H162 formed, and O160–H162 parted).", "eV": {"r²SCAN+rVV10": -0.46, "HSE06-D3(BJ)": -0.57, "rev-vdW-DF2": -0.47, "RPBE": -0.09, "ωB97M-V": -0.55}, "agreement": "The slab's 4 methods with dispersion agree on the sign, and span 0.11 eV, or 24% of r²SCAN+rVV10's value. RPBE, without dispersion, has the same sign as r²SCAN+rVV10.", "zero_point_term_to_add_eV": {"r²SCAN+rVV10": 0.0}}, {"quantity": "reaction energy to the lowest product found", "definition": "The same equation's energy, to the lowest product of a separate search over sites and conformers, which a learned potential proposed and DFT relaxed. No path to that product was calculated. This case's series take this value. Its route or site, before it relaxed: at the grafted Mo, with the molecule's hydrogen going straight to the F. In it Mo154 is bonded to O128, F158, F157, F159, F155 and O160; O160 is bonded to H162 and Mo154.", "eV": {"r²SCAN+rVV10": 0.17, "HSE06-D3(BJ)": 0.1, "rev-vdW-DF2": 0.13, "RPBE": 0.23, "ωB97M-V": 0.12}, "agreement": "The slab's 4 methods with dispersion agree on the sign, and span 0.07 eV, or 41% of r²SCAN+rVV10's value. RPBE, without dispersion, has the same sign as r²SCAN+rVV10."}, {"quantity": "reaction energy before anything leaves", "definition": "The energy of the path's end less that of the reactants apart.", "eV": {"r²SCAN+rVV10": -0.65, "HSE06-D3(BJ)": -0.6, "rev-vdW-DF2": -0.62, "RPBE": -0.05, "ωB97M-V": -0.5}, "agreement": "The slab's 4 methods with dispersion agree on the sign, and span 0.15 eV, or 23% of r²SCAN+rVV10's value. RPBE, without dispersion, has the same sign as r²SCAN+rVV10.", "zero_point_term_to_add_eV": {"r²SCAN+rVV10": 0.05}}, {"quantity": "desorption energy of what leaves, with further reactions", "definition": "The energy of the products apart less that of the path's end. It includes the surface's relaxation afterwards, and no barrier to it was searched for. It isn't that of the equation as written, since other bonds have changed too (in the surface after the step, O116–H162 formed, and O160–H162 parted).", "eV": {"r²SCAN+rVV10": 0.2, "HSE06-D3(BJ)": 0.02, "rev-vdW-DF2": 0.15, "RPBE": -0.04, "ωB97M-V": -0.05}, "agreement": "The slab's 4 methods with dispersion disagree on the sign, and span 0.25 eV, or 125% of r²SCAN+rVV10's value. RPBE, without dispersion, has the opposite sign to r²SCAN+rVV10.", "zero_point_term_to_add_eV": {"r²SCAN+rVV10": -0.05}}], "rate_constants": {"about": "log₁₀ of rates in s⁻¹ over one saddle at one site, by harmonic transition-state theory. Each takes its method's energies, and r²SCAN+rVV10's quantum vibrations of the atoms that the zero-point terms cover, with those under 50 cm⁻¹ raised to that. The spread is that of the methods with dispersion. It isn't the whole error, since tunnelling, other paths, anharmonic motion and the other atoms' entropy are left out. None is given where a barrier is too low for the theory, or from a molecule that the method binds by under 3kT. They haven't been checked against measurements, and aren't rates of growth or etching.", "tables": [{"of": "From the gas over saddle 1. It's for a free site and an ideal gas at 1 Torr, and holds while adsorbed molecules mostly desorb again. None is given where they would mostly fill the site. ", "rates": [{"spread_in_decades": 3.3}, {"celsius": 200, "log10_per_second": {"r²SCAN+rVV10": -0.2, "HSE06-D3(BJ)": -2.8, "rev-vdW-DF2": -1.9, "RPBE": -10.8, "ωB97M-V": -2.2}, "spread_in_decades": 2.6}, {"celsius": 300, "log10_per_second": {"HSE06-D3(BJ)": -2.4, "rev-vdW-DF2": -1.7, "RPBE": -9.0, "ωB97M-V": -1.9}, "spread_in_decades": 2.1}, {"celsius": 400, "log10_per_second": {"HSE06-D3(BJ)": -2.1, "rev-vdW-DF2": -1.5, "RPBE": -7.7, "ωB97M-V": -1.7}, "spread_in_decades": 1.8}]}, {"of": "From the adsorbed complex over saddle 1. The molecule can desorb instead, so this doesn't rank gases by how readily they react. ", "rates": [{"log10_per_second": {"rev-vdW-DF2": 0.0}, "spread_in_decades": 2.9}, {"celsius": 200, "log10_per_second": {"r²SCAN+rVV10": 3.3, "HSE06-D3(BJ)": 1.1, "rev-vdW-DF2": 2.0, "RPBE": -3.0, "ωB97M-V": 1.8}, "spread_in_decades": 2.2}, {"celsius": 300, "log10_per_second": {"r²SCAN+rVV10": 4.4, "rev-vdW-DF2": 3.3, "ωB97M-V": 3.2}, "spread_in_decades": 1.9}, {"celsius": 400, "log10_per_second": {"r²SCAN+rVV10": 5.2, "HSE06-D3(BJ)": 3.6, "rev-vdW-DF2": 4.3, "ωB97M-V": 4.1}}]}, {"of": "Backwards from the path's end over saddle 1. The molecule can desorb instead, so this doesn't rank gases by how readily they react. ", "rates": [{"log10_per_second": {"HSE06-D3(BJ)": null, "RPBE": null, "ωB97M-V": null}}, {"celsius": 200, "log10_per_second": {"r²SCAN+rVV10": 4.3, "HSE06-D3(BJ)": null, "rev-vdW-DF2": null, "RPBE": null, "ωB97M-V": null}}, {"celsius": 300, "log10_per_second": {"r²SCAN+rVV10": 5.5, "HSE06-D3(BJ)": null, "rev-vdW-DF2": null, "RPBE": null, "ωB97M-V": null}}]}]}, "notes": ["The first search's path had its top at -0.08 eV from the reactants apart in r²SCAN+rVV10, and a saddle at which none of the step's bonds was clearly changing. So the search was repeated from another seed. That gave a path whose saddles and end reach +0.12 eV, and whose last energy, with any further reactions, is -0.36 eV. It was less sound or not clearly better, so this record gives the first. The first's last energy is -0.46 eV."], "states": {"about": "All of these are r²SCAN+rVV10's, unless a key names another method. An atom's number is its place in the cell, and a bonded neighbour is any atom within about 1.3 times the sum of the covalent radii, which at a saddle can be a mere contact. Energies count from the surface before the step, with any arriving gas far away. An imaginary wavenumber is from DFT's curvature along a direction that the optimiser's model gave, so its size is a lower limit. Stiff vibrations are the harmonic ones above 1300 cm⁻¹, of the atoms around the reacting bonds alone. A slab's gap and edges are those of the whole thin slab at its k-points, surface states and underside included, so they aren't the material's own. Where a molecule has no bound empty level, its LUMO is a state of its box. The dipole is the whole cell's, and is positive where its positive end is on top.", "in_order": [{"state": "the surface before the step", "is": "a minimum", "lengths_Å": {"H137–F158": 3.04, "O116–H137": 0.96, "Mo154–F158": 1.84}, "stiff_vibrations_per_cm": [3822], "bonded_neighbours_Å": {"O116": "H137 0.96, Al112 1.83, Al102 1.94", "H137": "O116 0.96", "Mo154": "O128 1.76, F158 1.84, F155 1.88, F159 1.88, F157 1.88, F156 1.89", "F158": "Mo154 1.84"}, "bader_charges_e": {"O116": -1.45, "H137": 0.59, "Mo154": 3.12, "F158": -0.57}, "gap_eV": {"r²SCAN+rVV10": 1.36, "HSE06-D3(BJ)": 2.42}, "band_edges_from_the_vacuum_eV": {"r²SCAN+rVV10": {"highest_filled": -6.97, "lowest_empty": -5.61}, "HSE06-D3(BJ)": {"highest_filled": -7.76, "lowest_empty": -5.34}}, "dipole_e_Å": -0.23}, {"state": "the arriving gas", "is": "a molecule of H₂O", "lengths_Å": {"O160–H161": 0.96}, "stiff_vibrations_per_cm": [1642, 3810, 3912], "bonded_neighbours_Å": {"O160": "H161 0.96, H162 0.96", "H161": "O160 0.96"}, "bader_charges_e": {"O160": -1.14, "H161": 0.57}, "homo_lumo_gap_eV": {"r²SCAN+rVV10": 7.22, "HSE06-D3(BJ)": 7.97}}, {"state": "the adsorbed complex", "is": "a minimum off the path, the lowest that was found with the gas whole, which may lie at another site", "energy_eV": -0.7, "lengths_Å": {"O160–H161": 0.96, "H162–O129": 1.72, "O160–H142": 1.92}, "stiff_vibrations_per_cm": [1609, 3310, 3820, 3873], "bonded_neighbours_Å": {"O129": "H151 0.98, Al110 1.82, Al101 1.94", "H142": "O122 0.97", "O160": "H161 0.96, H162 0.99", "H161": "O160 0.96", "H162": "O160 0.99"}, "bader_charges_e": {"O129": -1.49, "H142": 0.61, "O160": -1.23, "H161": 0.59, "H162": 0.63, "sum over the atoms from the gas": -0.01}, "gap_eV": {"r²SCAN+rVV10": 1.33, "HSE06-D3(BJ)": 2.39}, "dipole_e_Å": -0.15}, {"state": "the path's start", "is": "a minimum", "energy_eV": -0.63, "lengths_Å": {"Mo154–O160": 2.21, "H161–O116": 2.89, "H137–F158": 1.86, "O160–H161": 0.97, "O116–H137": 0.96, "Mo154–F158": 1.96}}, {"state": "saddle 1", "is": "a saddle", "energy_eV": -0.08, "lengths_Å": {"Mo154–O160": 2.03, "H161–O116": 1.03, "H137–F158": 2.46, "O160–H161": 1.49, "O116–H137": 0.98, "Mo154–F158": 1.95}, "angles_deg": {"H161–O160–Mo154": 106, "F158–Mo154–O160": 70, "O160–H161–O116": 170, "H137–O116–H161": 104, "O116–H137–F158": 97, "Mo154–F158–H137": 117}, "imaginary_wavenumber_per_cm": 191, "stiff_vibrations_per_cm": [1646, 2553, 3466, 3775], "bonded_neighbours_Å": {"O116": "H137 0.98, H161 1.03, Al112 1.91, Al102 2.30", "H137": "O116 0.98", "Mo154": "O128 1.80, O160 2.03, F155 1.86, F159 1.93, F157 1.93, F158 1.95, F156 1.96", "F158": "Mo154 1.95", "O160": "H162 0.96, Mo154 2.03", "H161": "O116 1.03"}, "bader_charges_e": {"O116": -1.39, "H137": 0.64, "Mo154": 3.09, "F158": -0.65, "O160": -1.13, "H161": 0.67}, "gap_eV": {"r²SCAN+rVV10": 2.65, "HSE06-D3(BJ)": 3.72}, "dipole_e_Å": -0.56}, {"state": "intermediate 1", "is": "a minimum", "energy_eV": -0.49, "lengths_Å": {"Mo154–O160": 1.96, "H161–O116": 1.01, "H137–F158": 1.5, "O160–H161": 2.78, "O116–H137": 1.01, "Mo154–F158": 2.0}}, {"state": "saddle 2", "is": "a saddle", "energy_eV": -0.18, "lengths_Å": {"Mo154–O160": 1.92, "H161–O116": 0.98, "H137–F158": 1.03, "O160–H161": 2.73, "O116–H137": 1.37, "Mo154–F158": 2.57}, "angles_deg": {"H161–O160–Mo154": 90, "F158–Mo154–O160": 67, "O160–H161–O116": 112, "H137–O116–H161": 102, "O116–H137–F158": 167, "Mo154–F158–H137": 103}, "imaginary_wavenumber_per_cm": 76, "stiff_vibrations_per_cm": [1358, 2202, 3455, 3797], "bonded_neighbours_Å": {"O116": "H161 0.98, Al112 1.85, Al102 1.98", "H137": "F158 1.03", "Mo154": "O128 1.76, O160 1.92, F155 1.88, F159 1.89, F157 1.89, F156 1.94", "F158": "H137 1.03", "O160": "H162 0.96, Mo154 1.92", "H161": "O116 0.98"}, "bader_charges_e": {"O116": -1.45, "H137": 0.71, "Mo154": 3.06, "F158": -0.76, "O160": -1.08, "H161": 0.63}, "gap_eV": {"r²SCAN+rVV10": 2.36, "HSE06-D3(BJ)": 3.41}, "dipole_e_Å": -0.26}, {"state": "the path's end", "is": "a minimum", "energy_eV": -0.65, "lengths_Å": {"Mo154–O160": 1.82, "H161–O116": 0.98, "H137–F158": 1.04, "O160–H161": 2.63, "O116–H137": 1.36, "Mo154–F158": 3.69}, "stiff_vibrations_per_cm": [1418, 2005, 2928, 3491], "bonded_neighbours_Å": {"O116": "H161 0.98, Al112 1.86, Al102 1.98", "H137": "F158 1.04", "Mo154": "O128 1.79, O160 1.82, F155 1.88, F159 1.88, F156 1.91, F157 1.91", "F158": "H137 1.04", "O160": "H162 1.01, Mo154 1.82", "H161": "O116 0.98"}, "bader_charges_e": {"O116": -1.45, "H137": 0.71, "Mo154": 3.07, "F158": -0.76, "O160": -1.08, "H161": 0.63}, "gap_eV": {"r²SCAN+rVV10": 1.99, "HSE06-D3(BJ)": 3.04}, "dipole_e_Å": -0.45}, {"state": "the surface after the step", "is": "a minimum", "lengths_Å": {"Mo154–O160": 1.72, "H161–O116": 1.02, "O160–H161": 2.82}, "stiff_vibrations_per_cm": [1678, 2749, 3298], "bonded_neighbours_Å": {"O116": "H162 0.99, H161 1.02, Al112 1.91, Al102 2.16", "Mo154": "O160 1.72, O128 1.86, F155 1.87, F159 1.90, F156 1.91, F157 2.03", "O160": "Mo154 1.72", "H161": "O116 1.02"}, "bader_charges_e": {"O116": -1.4, "Mo154": 3.02, "O160": -0.88, "H161": 0.66}, "gap_eV": {"r²SCAN+rVV10": 2.77, "HSE06-D3(BJ)": 3.87}, "band_edges_from_the_vacuum_eV": {"r²SCAN+rVV10": {"highest_filled": -7.38, "lowest_empty": -4.61}, "HSE06-D3(BJ)": {"highest_filled": -8.18, "lowest_empty": -4.31}}, "dipole_e_Å": -0.54, "other_bonds_since_the_reactants": "O116–H162 formed, and O160–H162 parted"}, {"state": "the leaving gas", "is": "a molecule of HF", "lengths_Å": {"H137–F158": 0.92}, "stiff_vibrations_per_cm": [4093], "bonded_neighbours_Å": {"H137": "F158 0.92", "F158": "H137 0.92"}, "bader_charges_e": {"H137": 0.72, "F158": -0.72}, "homo_lumo_gap_eV": {"r²SCAN+rVV10": 9.74, "HSE06-D3(BJ)": 10.74}}]}, "structures": {"about": "Positions in Å of the reacting groups and the atoms that hold them, with the vacuum along +z. The slab is periodic in its plane, so two bonded atoms may be printed a cell apart. The minima and saddles are r²SCAN+rVV10's.", "the path's start": "Al102 6.30 3.63 11.41; Al112 7.20 6.24 11.72; O116 6.01 5.15 12.55; O128 3.31 4.47 13.16; H137 6.12 4.86 13.47; Mo154 3.30 4.47 14.93; F155 3.45 4.62 16.79; F156 2.03 5.91 14.99; F157 1.58 3.66 15.06; F158 5.25 4.23 14.98; F159 3.62 2.59 15.03; O160 4.32 6.43 15.00; H161 5.26 6.24 15.12; H162 4.25 6.93 14.11", "saddle 1": "Al102 6.30 3.55 11.29; Al112 7.23 6.29 11.72; O116 6.23 5.18 12.91; O128 3.30 4.43 13.11; H137 6.80 4.52 13.36; Mo154 3.36 4.49 14.91; F155 3.42 4.52 16.77; F156 2.53 6.26 15.00; F157 1.45 4.24 15.00; F158 5.12 3.63 14.92; F159 3.08 2.58 15.04; O160 4.83 5.89 14.86; H161 5.66 5.57 13.67; H162 4.47 6.74 15.16", "saddle 2": "Al102 6.30 3.62 11.40; Al112 7.21 6.25 11.72; O116 6.03 5.16 12.62; O128 3.31 4.42 13.17; H137 5.97 4.67 13.90; Mo154 3.19 4.44 14.93; F155 3.55 4.44 16.78; F156 1.69 5.68 15.00; F157 1.61 3.41 15.13; F158 5.75 4.20 14.79; F159 3.85 2.67 15.00; O160 4.09 6.13 15.00; H161 5.18 5.65 12.55; H162 4.16 6.44 15.92", "the path's end": "Al102 6.30 3.62 11.41; Al112 7.21 6.26 11.69; O116 6.07 5.15 12.64; O128 3.31 4.40 13.19; H137 6.58 5.22 13.90; Mo154 3.34 4.48 14.98; F155 3.03 4.40 16.82; F156 1.73 5.50 14.96; F157 2.42 2.81 15.03; F158 6.90 5.44 14.86; F159 4.86 3.38 15.14; O160 4.49 5.89 15.16; H161 5.20 5.61 12.65; H162 5.50 5.83 15.24"}, "notes_on_the_results": {"doubts": ["By the surface after the step, O116–H162 formed, and O160–H162 parted too. The equation doesn't show that, and the energies include it.", "At saddle 1 none of the step's own bonds is clearly forming or breaking: each is either well beyond a bond's length or little changed by the unstable mode, in which H144 moves most. So it's either a very loose saddle or that of another motion on the way, such as a group's turning. Values that rest on it are this path's, and a better path may lie lower."]}, "run_times": ["search for the lowest product with the learned potential PET-MAD and D3(BJ), 2 runs (161 to 162 atoms): 527 to 629 s each on 16 vCPUs (AMD EPYC, Intel Xeon).", "first guesses at the step's saddles with the learned potential PET-MAD and D3(BJ), 3 runs (161 to 162 atoms): 400 to 790 s each on 16 vCPUs (AMD EPYC).", "relaxations with a learned potential, and not DFT, 4 runs (159 to 162 atoms): 35 to 53 s each on one shared H100.", "checks of the proposed structures with the learned potential PET-MAD and D3(BJ), 4 runs (161 to 162 atoms): 38 to 1,952 s each on 8 vCPUs (AMD EPYC, Intel Xeon).", "r²SCAN+rVV10 relaxation in our DFT code, with the learned potential PET-MAD choosing the steps, 22 runs (154 to 162 atoms): 51 to 982 s each on 16 vCPUs (AMD EPYC, Intel Xeon).", "r²SCAN+rVV10 single point in our DFT code, with a search for lower electronic states, 30 runs (154 to 162 atoms): 61 to 177 s each on 16 vCPUs (AMD EPYC, Intel Xeon).", "r²SCAN+rVV10 relaxation of a molecule in our DFT code, with the learned potential PET-MAD choosing the steps, 4 runs (2 to 7 atoms): 19 to 54 s each on 8 vCPUs (AMD EPYC, Intel Xeon).", "r²SCAN+rVV10 single point of a molecule in our DFT code, with a search for lower electronic states, 4 runs (2 to 7 atoms): 15 to 51 s each on 8 vCPUs (AMD EPYC, Intel Xeon).", "search for the step's paths with the learned potential PET-MAD and D3(BJ), 2 runs (162 atoms): 8,356 to 10,190 s each on 16 vCPUs (AMD EPYC).", "searches for saddles and their ends with a learned potential, and not DFT, 6 runs (162 atoms): 33 to 293 s each on one shared H100.", "turning groups about their bonds, with no energies, 2 runs: 3 to 4 s each on 4 vCPUs (AMD EPYC, Intel Xeon).", "r²SCAN+rVV10 search for saddles and their ends in our DFT code, with the learned potential PET-MAD choosing the steps, 2 runs (162 atoms): 3,039 to 3,423 s each on 16 vCPUs (AMD EPYC).", "rev-vdW-DF2 single point in our DFT code, with a search for lower electronic states, 2 runs (159 to 160 atoms): 53 to 60 s each on 16 vCPUs (AMD EPYC).", "RPBE single point in our DFT code, with a search for lower electronic states, 2 runs (159 to 160 atoms): 47 to 56 s each on 16 vCPUs (AMD EPYC).", "HSE06-D3(BJ) single point in our DFT code, with a search for lower electronic states, 2 runs (159 to 160 atoms): 12 to 17 s each on one H200.", "ωB97M-V single point in our DFT code, with a search for lower electronic states, 2 runs (159 to 160 atoms): 23 to 33 s each on one H200.", "rev-vdW-DF2 single point of a molecule in our DFT code, with a search for lower electronic states, 3 runs (2 to 3 atoms): 9 to 21 s each on 8 vCPUs (AMD EPYC).", "RPBE single point of a molecule in our DFT code, with a search for lower electronic states, 3 runs (2 to 3 atoms): 5 to 11 s each on 8 vCPUs (AMD EPYC).", "HSE06-D3(BJ) single point of a molecule in our DFT code, with a search for lower electronic states, 3 runs (2 to 3 atoms): 10 to 20 s each on 8 vCPUs (AMD EPYC).", "ωB97M-V single point of a molecule in our DFT code, with a search for lower electronic states, 3 runs (2 to 3 atoms): 29 to 49 s each on 8 vCPUs (AMD EPYC).", "rev-vdW-DF2 single points on 5 structures in our DFT code, with a search for lower electronic states (162 atoms): 329 s on 16 vCPUs (AMD EPYC).", "RPBE single points on 5 structures in our DFT code, with a search for lower electronic states (162 atoms): 169 s on 16 vCPUs (AMD EPYC).", "HSE06-D3(BJ) single points on 5 structures in our DFT code, with a search for lower electronic states (162 atoms): 58 s on one H200.", "ωB97M-V single points on 5 structures in our DFT code, with a search for lower electronic states (162 atoms): 134 s on one H200.", "r²SCAN+rVV10 force constants by finite differences in our DFT code, 11 runs (159 to 162 atoms): 283 to 1,206 s each on 16 vCPUs (AMD EPYC, AMD EPYC 9755).", "r²SCAN+rVV10 force constants by finite differences in our DFT code, 3 runs (2 to 3 atoms): 34 to 71 s each on 8 vCPUs (AMD EPYC).", "rev-vdW-DF2 single points on 4 structures in our DFT code, with a search for lower electronic states (162 atoms): 274 s on 16 vCPUs (AMD EPYC).", "RPBE single points on 4 structures in our DFT code, with a search for lower electronic states (162 atoms): 191 s on 16 vCPUs (AMD EPYC).", "HSE06-D3(BJ) single points on 4 structures in our DFT code, with a search for lower electronic states (162 atoms): 1,044 s on 16 vCPUs (AMD EPYC).", "ωB97M-V single points on 4 structures in our DFT code, with a search for lower electronic states (162 atoms): 2,042 s on 16 vCPUs (AMD EPYC)."]}